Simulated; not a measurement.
{"formula": "MgSnSb2", "space_group": "I-42d", "property": "point defect", "of": {"defect": "Sb vacancy"}, "method": {"name": "r²SCAN+rVV10 supercell at one k-point, searched from several starting structures in PBEsol, corrected for its size, and set against HSE06's band edges", "program": "VASP 6.6.1, with our DFT code for the band edges and the permittivity, and pydefect 0.10.1 for the correction", "known_error": "Seven anion vacancies' levels were 0.6 eV from measured ones on average; formation energies were 0.5 eV off for Schottky and Frenkel pairs, nearly all in halides, and a like calculation of neutral oxygen vacancies was 0.8 eV off."}, "notes": ["Charges from +3 to −1 were calculated, in a supercell of 48 atoms whose images lie 12.2 Å apart. There, at one mean-value k-point, away from Γ, VASP relaxed twelve defect structures with PBEsol, and then, with r²SCAN+rVV10, the best at each charge that the defect held. A relaxation stops, often at its first step in the second functional, once it is predicted to gain under 4 meV more in the first or 8 meV in the second, and that gain is counted. One that runs out of steps may have up to 50 meV left. The size correction (after Kumagai and Oba) uses a static permittivity of 13.3 to 14.1 by axis.", "The remaining notes are on the crystal's structure and ground state.", "Without spin–orbit coupling, a narrow gap in r²SCAN+rVV10 of a compound of Sb, Te, Hg or Tl can be too wide as well as too narrow.", "With spin–orbit coupling a gap in r²SCAN+rVV10 is usually too narrow, so it needn't be nearer the real one than the gap without."], "caution": "Some of these results are doubtful; see the notes after them.", "values": {"host_band_gap_eV": 1.02, "stable_charges": [1, 0, -1], "transition_levels": [{"charges": "+1/0", "above_valence_band_eV": 0.13, "below_conduction_band_eV": 0.9}, {"charges": "0/-1", "above_valence_band_eV": 0.35, "below_conduction_band_eV": 0.67}], "formation_energy_with_fermi_level_at_valence_band_top_eV": {"+1": 1.69, "0": 1.82, "-1": 2.17}, "formation_energy_with_fermi_level_in_mid_gap_eV": 1.66, "growth_for_these_energies": {"favours_the_defect": "most", "chemical_potentials_from_elements_at_0_K_eV": {"Sb": 0.0}, "in_equilibrium_with": ["the phases into which the crystal would decompose, in its place", "elemental Sb"]}, "unpaired_electrons": {"+1": 0, "0": 1, "-1": 0}, "capture_of_a_carrier": {"charge_before": 0, "captures": "electron", "zero_phonon_line_eV": 0.67, "relaxation_energy_eV": 0.16, "mean_phonon_energy_meV": 13, "huang_rhys_factor": null, "classical_barrier_to_nonradiative_capture_eV": 0.4, "emission_peak_if_radiative_eV": 0.51, "emission_width_at_300_K_eV": 0.22}}, "structure": {"cell": {"a": 6.538, "c": 12.842}, "sites": [["Mg", "4a", 0, 0, 0], ["Sn", "4b", 0, 0, 0.5], ["Sb", "8d", 0.249, 0.25, 0.125]], "relaxed_in": "r²SCAN+rVV10", "starting_structure": "a calculated one, made by putting other elements into a structure from the Materials Project or the Crystallography Open Database and relaxing it with the learned potential PET-OMat"}, "ground_state": {"method": "r²SCAN+rVV10", "program": "our DFT code", "energy_above_hull_meV_per_atom": 22, "magnetic_order": "none"}, "notes_on_the_results": {"notes": ["Aligned by the mean electrostatic potential, HSE06's valence-band top lies 0.16 eV below r²SCAN+rVV10's, and its conduction-band bottom 0.08 eV above r²SCAN+rVV10's, whose gap is 0.78 eV with the supercell's settings. These values leave out spin–orbit coupling, which narrows the ground state's gap by 0.18 eV. Unless it is said below, a deep level stays put while those edges move, so its depth changes by that edge's shift.", "At a charge of +1, its 2 nearest Mg (at first 2.81 Å away) move about 0.25 Å outwards, and its 2 nearest Sn (at first 2.82 Å away) move by 0.3 to 0.5 Å inwards. At a charge of 0, with one unpaired electron and 56% of the atoms' spin on two Sn and two Sb, its 2 nearest Mg (at first 2.81 Å away) move about 0.25 Å outwards, and its 2 nearest Sn (at first 2.82 Å away) move about 0.5 Å inwards. At a charge of −1, its 2 nearest Mg (at first 2.81 Å away) move by up to 0.3 Å outwards and 0.6 Å inwards, and its 2 nearest Sn (at first 2.82 Å away) move about 0.5 Å inwards.", "These energies put the crystal 22 meV per atom above its competing phases of other formulas, which is within the functional's error, so it is taken as level with them, which narrows the chemical potentials' range or fixes them.", "At a charge of 0 the defect can capture an electron from the conduction-band bottom, which frees 0.67 eV. The atoms then move, by 9.1 amu^½ Å in mass-weighted distance, and give 0.16 eV to phonons, so the emission peaks at 0.51 eV. By the forces that set off that motion, the phonons' mean energy is 13 meV, and so the Huang–Rhys factor is 13. That makes the band 0.11 eV wide at half its height in the cold, and 0.22 eV at 300 K. The two states' parabolas cross 0.40 eV up, which is the classical barrier to capture without light. Any error in HSE06's gap passes into these energies. Stiff modes rule the phonons' mean energy, and far softer ones the atoms' motion, so that Huang–Rhys factor can't be trusted. In our tests in GaN, this method's emission peaks were 0.15 to 0.9 eV too low.", "The level (+1/0) lies inside r²SCAN's own valence band, and would leave the gap if it moved with that edge to HSE06's. The charge 0 is stable by only 0.11 eV, which is within this method's error, so it may not be stable at all."]}, "run_times": {"this_property": ["Our DFT code, r²SCAN single point, 2 runs (8 atoms): 6 s (32 k-points) and 10 s (147 k-points) on 4 vCPUs.", "Our DFT code, r²SCAN single point with band energies, 3 runs (8 atoms, 75 k-points): from 5 s (bands at 4 k-points) to 23 s (bands at 61 k-points) on 4 vCPUs, summing to 37 s.", "Our DFT code, HSE06 single point with band energies (8 atoms, 75 k-points, bands at 2 k-points): 45 s on 16 vCPUs (AMD EPYC).", "Our DFT code, r²SCAN DFPT Γ-point phonons, permittivity and Born charges with their ground state (8 atoms, 75 k-points, further k-points of its own for the field's response): 1.9 min on 4 vCPUs (AMD EPYC 9R45).", "pydefect, finite-size charge corrections, 13 runs: 2 to 3 s each on 4 vCPUs (AMD EPYC), summing to 35 s.", "Its runs, timed or not, include those on the perfect crystal, and any on an element, but not those behind its hull of competing phases."]}}